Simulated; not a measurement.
{"formula": "InP", "space_group": "F-43m", "property": "point defect", "of": {"defect": "Hf on In's site"}, "method": {"name": "r²SCAN+rVV10 supercell at one k-point, searched from several starting structures in PBEsol, corrected for its size, and set against HSE06's band edges, with the energies of the states that are stable or nearly so from a larger supercell of 128 atoms", "program": "VASP 6.6.1, with our DFT code for the band edges and the permittivity, and pydefect 0.10.1 for the correction", "known_error": "Twenty donors' levels were 0.15 eV from measured ones on average, but the seven deeper than 0.1 eV were 0.4 off and the worst 1.4; formation energies were 0.5 eV off for Schottky and Frenkel pairs, nearly all in halides, and a like calculation of neutral oxygen vacancies was 0.8 eV off; those tests had no larger supercell."}, "notes": ["Charges from +1 to −3 were calculated, in a supercell of 54 atoms whose images lie 12.5 Å apart. There, at one mean-value k-point, away from Γ, VASP relaxed 22 defect structures with PBEsol, and then, with r²SCAN+rVV10, the best at each charge that the defect held. A relaxation stops, often at its first step in the second functional, once it is predicted to gain under 4 meV more in the first or 8 meV in the second, and that gain is counted. One that runs out of steps may have up to 50 meV left. The size correction (after Kumagai and Oba) uses a static permittivity of 12.5.", "Where Hf has a partly filled d or f shell, its levels are less sure, since r²SCAN misplaces such a shell.", "Only the nearest neighbours are listed, so longer bonds may be left out.", "Spin–orbit coupling is left out, though it is strong in the 5d shell of Hf, so any level or spin that involves that shell is less sure."], "caution": "Some of these results are doubtful; see the notes after them.", "structure": {"cell": {"a": 5.886}, "sites": [["In", "4a", 0, 0, 0], ["P", "4c", 0.25, 0.25, 0.25]], "relaxed_in": "r²SCAN+rVV10", "starting_structure": "a measured one from the Crystallography Open Database"}, "values": {"host_band_gap_eV": 1.42, "stable_charges": [1, 0], "transition_levels": [{"charges": "+1/0", "above_valence_band_eV": 1.41, "below_conduction_band_eV": 0.01, "kind": "shallow donor"}], "formation_energy_with_fermi_level_at_valence_band_top_eV": {"+1": 0.87, "0": 2.28}, "formation_energy_with_fermi_level_in_mid_gap_eV": 1.58, "growth_for_these_energies": {"favours_the_defect": "most", "chemical_potentials_from_elements_at_0_K_eV": {"Hf": -2.21, "In": 0.0}, "in_equilibrium_with": ["solid HfP from the Materials Project"]}}, "ground_state": {"method": "r²SCAN+rVV10", "program": "our DFT code", "energy_above_hull_meV_per_atom": 0, "magnetic_order": "none"}, "notes_on_the_results": {"notes": ["Aligned by the mean electrostatic potential, HSE06's valence-band top lies 0.23 eV below r²SCAN+rVV10's, and its conduction-band bottom 0.12 eV above r²SCAN+rVV10's, whose gap is 1.06 eV with the supercell's settings. Unless it is said below, a deep level stays put while those edges move, so its depth changes by that edge's shift.", "With r²SCAN+rVV10, VASP also relaxed the states that are stable or nearly so in a larger supercell, of 128 atoms whose images lie 16.6 Å apart, and corrected them likewise. That changed their energies by +0.01 eV at +1 and +0.03 eV at 0. The results include those changes, while the structures and any other state's energy are the first cell's. Counting from the valence-band top, the first cell alone gave (+1/0) shallow, under 0.01 eV from the conduction-band bottom by a hydrogen-like model.", "The level (+1/0) is shallow: no deeper state of its electron was found by a search that began in PBEsol, and a hydrogen-like model with a calculated band mass of 0.097 free-electron masses binds it by under 0.01 eV.", "At a charge of +1, it has 4 P at 2.52 Å, where In had 4 P at 2.55 Å.", "With the Fermi level at the valence-band top, the formation energy is 4.51 eV at a charge of −1, 7.11 eV at −2 and 9.89 eV at −3. By these runs those charges are never stable, and in a larger cell the defect may not keep them.", "The functionals r²SCAN+rVV10, HSE06 and DD-RSH-CAM agree that this defect can turn positive (a donor level), and that it is stable at a charge of +1 and 0. A level counts here however deep it is, and needn't dope the crystal. The one level that can be compared is (+1/0): r²SCAN+rVV10, HSE06 and DD-RSH-CAM make it shallow by the same hydrogen-like model, and differ by 1% of the gap. These results aren't independent: each hybrid starts from r²SCAN+rVV10's structures and spins and tries no other charge, and r²SCAN+rVV10 takes HSE06's band edges.", "Across a series of dopants on In's site in this crystal, r²SCAN+rVV10, HSE06 and DD-RSH-CAM mostly agree on the trend of the levels that all three give as values. Among 12 dopants, 31 pairs of those levels have the same charges and lie at least 5% of the gap apart in some functional, and all three put 28 of these pairs in the same order. That leaves out any level that one of them doesn't settle, on which they may agree less. On whether a dopant can turn positive, negative, both or neither anywhere in the gap, they agree for 19 of the 21 whose stable charges all three give.", "The remaining notes are on the crystal's structure and ground state.", "At its size, the gap in r²SCAN+rVV10 is typically 20 to 40% too narrow, by our tests, and can be under half the real one."]}, "run_times": {"this_property": ["Our DFT code, r²SCAN single point, 2 runs (2 atoms): 2 s (6×6×6 k-mesh) and 3 s (9×9×9 k-mesh) on 4 vCPUs (Intel Xeon).", "Our DFT code, r²SCAN single point with band energies, 3 runs (2 atoms): from 4 s (7×7×7 k-mesh, bands at 4 k-points) to 7 s (6×6×6 k-mesh, bands at 45 k-points) on 4 vCPUs, summing to 17 s.", "Our DFT code, HSE06 single point with band energies (2 atoms, 7×7×7 k-mesh, bands at 2 k-points): 11 s on 16 vCPUs (AMD EPYC).", "Our DFT code, r²SCAN DFPT Γ-point phonons, permittivity and Born charges with their ground state (2 atoms, 432 k-points, 2,000-point k-mesh for the density and further k-points of its own for the field's response): 14 s on 4 vCPUs (AMD EPYC).", "pydefect, finite-size charge corrections, 32 runs: 2 to 3 s each on 4 vCPUs (AMD EPYC), summing to 86 s.", "Its runs, timed or not, include those on the perfect crystal, and any on an element, but not those behind its hull of competing phases."]}}